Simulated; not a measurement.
{"formula": "Ca2MnRhO6", "space_group": "C2/m", "property": "relaxed structure and formation energy", "method": {"name": "r²SCAN+U (U = 1.7 eV on Mn)", "program": "dft", "known_error": "On oxides and halides with a U in our tests, it missed measured formation enthalpies by 0.03 eV per atom and volumes by 1% on average. Its competing phases and elements may have used any of our builds. Put on one zero, their energies agreed within 0.13 meV per atom in nine of ten, but about one magnetic run in fifty ended in another state."}, "notes": ["A learned potential took the relaxation's first steps, and DFT finished it. No distortion of lower symmetry was looked for, except any that an order of spins or orbitals brings, so the crystal may be unstable against one.", "The hull is built from a list of measured and predicted phases of these elements, in the same method. Most of those were relaxed by a learned potential and then loosely by DFT, which in a few left the potential's cell as it was.", "The energies of the metals with a U, and of O₂, F₂ and Cl₂, each have a shift that is fitted to measured formation enthalpies.", "The states at the Fermi level are averaged over about 0.1 eV.", "A label such as O1 counts that element's sites, in the structure's order.", "The formation energy is relative to fcc Ca, Mn's fitted energy, fcc Rh and O₂'s fitted energy.", "The calculation leaves out spin–orbit coupling, which is strong on Rh, and can change or remove the moments, and with them the order and any gap.", "r²SCAN+U can choose the wrong magnetic order, or give one to a crystal that really has none."], "caution": "Some of these results are doubtful; see the notes after them.", "structure": {"cell": {"a": 9.292, "b": 5.331, "c": 5.415, "beta": 125.81}, "sites": [["Ca", "4i", 0.2504, 0, 0.7383], ["Mn", "2a", 0, 0, 0], ["Rh", "2d", 0, 0.5, 0.5], ["O", "4i", 0.2434, 0, 0.1512], ["O", "8j", 0.0519, 0.2451, 0.296]], "relaxed_in": "r²SCAN+U (U = 1.7 eV on Mn)", "before_relaxation": {"source": "a calculated one from the Alexandria database", "space_group": "C2/m", "cell": {"a": 9.42, "b": 5.431, "c": 5.499, "beta": 125.66}, "sites": [["Ca", "4i", 0.2501, 0, 0.7351], ["Mn", "2a", 0, 0, 0], ["Rh", "2d", 0, 0.5, 0.5], ["O", "4i", 0.245, 0, 0.1465], ["O", "8j", 0.0558, 0.246, 0.3016]]}}, "values": {"formation_energy_eV_per_atom": -2.22, "energy_above_hull_meV_per_atom": 61, "band_gap_eV": 0.0, "states_at_fermi_level_per_eV_per_atom": 0.37, "unenhanced_sommerfeld_coefficient_mJ_per_K2_per_mol_of_atoms": 0.88, "density_g_per_cm3": 5.1, "volume_Å3_per_atom": 10.88, "magnetic_order": "ferromagnetic", "kind_of_order_is_decided_in_this_method": true, "net_moment_μB_per_formula_unit": 4.0, "dimensions_of_bonding": 3, "is_polar": false, "nearest_neighbours_Å": {"Mn–O": 1.9, "Rh–O": 1.98, "Ca–O": 2.27}, "neighbours": {"Ca": "11 O (5 at 2.27 to 2.38 and 6 at 2.72 to 3.00 Å) [1 more O at 3.14 Å]", "Mn": "6 O at 1.90 Å [MnO₆ octahedron, angles 87 to 93°]", "Rh": "6 O (4 at 1.98 and 2 at 2.00 Å) [RhO₆ octahedron, angles 87 to 93°]", "O1": "1 Mn at 1.90 Å, 1 Rh at 2.00 Å (Mn–O–Rh 150°) and 3 Ca (1 at 2.27 and 2 at 2.72 Å)", "O2": "1 Mn at 1.90 Å, 1 Rh at 1.98 Å (Mn–O–Rh 157°) and 4 Ca (2 at 2.38, 1 at 2.99 and 1 at 3.00 Å)"}, "shortest_distances_of_other_pairs_Å": {"Ca–Mn": 3.24, "Ca–Rh": 3.25, "Ca–Ca": 3.71, "Mn–Rh": 3.77}, "lowest_mixture_of_other_formulas": [{"formula": "CaRhO3", "space_group": "Cmcm", "share_of_atoms": 0.5, "formation_energy_eV_per_atom": -2.007, "structure_is_from": "the Materials Project"}, {"formula": "Ca2Mn3O8", "space_group": "C2/m", "share_of_atoms": 0.325, "formation_energy_eV_per_atom": -2.432, "structure_is_from": "the Materials Project"}, {"formula": "Ca2MnO4", "space_group": "I4_1/acd", "share_of_atoms": 0.175, "formation_energy_eV_per_atom": -2.784, "structure_is_from": "the Materials Project"}], "energy_above_that_mixture_meV_per_atom": 61}, "notes_on_the_results": {"notes": ["Through its 11 O, Ca shares faces with 4 Ca, 3 Mn and 3 Rh, edges with 2 Ca, 1 Mn and 1 Rh, and corners with 10 Ca. Through its 6 O, Mn shares faces with 6 Ca, edges with 2 Ca, and corners with 6 Rh. Through its 6 O, Rh shares faces with 6 Ca, edges with 2 Ca, and corners with 6 Mn.", "Another structure of this formula, one from OQMD in space group P2_1/m, lies 25 meV per atom below the crystal. That structure has a formation energy of −2.245 eV per atom and 10.8 Å³ per atom, and is listed with 20 atoms in its primitive cell. On its own mesh of k-points, that structure's gap is zero in r²SCAN+U (a full calculation may find another magnetic order, and a gap that differs by about 1 eV).", "Occupations of the d shells' natural orbitals, out of 1 for each spin, with U = 1.7 eV on Mn: Mn, majority 0.99 × 3, 0.49, 0.48 and minority 0.31, 0.30, 0.16 × 2, 0.14.", "The electrons with a U may settle in several states, and this is the lowest that a search found in this cell.", "The crystal comes out as a metal with its U, which suits insulators: a U favours moments, and an order of charges or orbitals that would open a gap can be missed."]}, "run_times": {"relaxation_and_ground_state": ["The learned potential PET-OMat, first guess at the structure, which DFT may not use (10 atoms): 6 s on 4 vCPUs (AMD EPYC).", "r²SCAN+U single point, 18 runs (10 atoms): from 6 s (48 k-points, spin-polarised, light settings) to 25 s (240 k-points, spin-polarised, light settings) on 4 vCPUs, summing to 3.3 min.", "r²SCAN+U single point, 17 runs (spin-polarised): from 6 s (10 atoms, 288 k-points, light settings) to 54 s (10 atoms, 800 k-points) on 16 vCPUs, summing to 4.8 min.", "r²SCAN+U search for the lowest filling of the orbitals, 2 runs (10 atoms, 3×3×3 k-mesh, spin-polarised, light settings): 9 to 12 s each on 4 vCPUs (AMD EPYC).", "r²SCAN+U relaxation, 3 runs (spin-polarised): from 15 s (10 atoms, 7×7×7 k-mesh, 5 steps) to 42 s (20 atoms, 200 k-points, 8 steps) on 16 vCPUs (AMD EPYC), summing to 78 s.", "r²SCAN+U single point with band energies, 3 runs (10 atoms, 800 k-points, spin-polarised): from 13 s (bands at 40 k-points) to 33 s (bands at 552 k-points) on 16 vCPUs (AMD EPYC), summing to 61 s.", "Together these used 2.2 vCPU-hours."]}}